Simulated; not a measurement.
{"formula": "Sr2CuO3", "space_group": "Immm", "property": "barrier to an ion's migration", "of": {"ion": "Sr", "charge": 2, "mechanism": "vacancy", "path": "the easiest that leads in all three directions"}, "method": {"name": "r²SCAN in a supercell, on paths from nudged elastic bands in the learned potential PET-OMat", "program": "The DFT code, with UPET 0.3.1 and ASE 3.30 for the paths"}, "notes": ["The barrier is the least energy, above the lowest form of one isolated vacancy, at which the hops that were found join into one network in three directions. The energy to make the vacancy, its binding to other defects, and zero-point motion are left out.", "The supercell has 96 atoms and repeats every 10.5 Å, with the crystal's lattice held. The vacancy is made by removing Sr²⁺, against a uniform background charge, so no polaron goes with it.", "The potential's own values and the size corrections come from structures that the learned potential PET-OMat relaxed and DFT didn't. The potential was trained on PBE, and has no notion of charge.", "Each energy has its own size correction, for the strain between the defect and its periodic copies, which the potential finds in a cell of 288 atoms. By a sum over point charges, the charge's interaction with its copies makes the barrier too high by about 0.4 eV divided by the static permittivity, which wasn't calculated.", "Fixed settings of the search for hops, unless a run says otherwise: BFGS relaxes the defect's forms to 0.015 eV/Å or for 150 steps, whichever comes first. A band starts with 5 to 9 images between its ends, and has springs of 1 eV/Å² and the improved tangent. FIRE moves it to 0.3 eV/Å or for 25 steps, and then, with its top image climbing and looser limits for the others, to 0.04 eV/Å or for 80 steps. A band that passes a resting place is split there. A top image that hasn't settled is then moved on its own, by BFGS. A hop is given up if its ends relax to other places, if over 0.12 eV/Å is left on its top image, or if an atom jumps over 2.2 Å between images. In a larger cell BFGS relaxes each form and saddle to 0.01 eV/Å or for 110 steps, with a saddle kept from moving along its band. Any band still running 120 minutes into the search is stopped, and so is any relaxation at 180 minutes.", "Fixed settings of DFT's correction of a hop: it takes up to 10 quasi-Newton steps, which start from the potential's force constants and move no atom over 0.2 Å. They end once the next is predicted to change the energy by under 0.02 eV, or 0.06 after the last that is allowed, and that change is added. A saddle whose first forces reach 0.15 eV/Å (rms) is also tested by a step off it, if any step is left.", "The remaining notes are on the crystal's structure and ground state.", "r²SCAN can choose the wrong magnetic order, or give one to a crystal that really has none."], "caution": "Some of these results are doubtful; see the notes after them.", "structure": {"cell": {"a": 3.51, "b": 3.915, "c": 12.64}, "sites": [["Sr", "4i", 0, 0, 0.3528], ["Cu", "2a", 0, 0, 0], ["O", "2d", 0.5, 0, 0.5], ["O", "4i", 0, 0, 0.1544]], "relaxed_in": "r²SCAN", "starting_structure": "a measured one from the Crystallography Open Database"}, "values": {"barrier_in_all_three_directions_eV": 2.44, "hops_calculated_in_DFT": [{"between": "two Sr sites", "length_Å": 3.7, "saddle_above_the_lowest_form_eV": 2.26}, {"between": "two Sr sites", "length_Å": 3.72, "direction": "along c", "saddle_above_the_lowest_form_eV": 2.44}], "neighbours_of_the_moving_ion": {"at_the_limiting_saddle": "2 O at 2.27 Å and 4 Cu at 2.83 Å", "nearest_other_atom_there": "O at 3.34 Å", "nearest_O_there_had_they_not_moved": "1.75 Å", "nearest_O_when_it_is_on_its_lattice_site": "7 at 2.51 to 2.63 Å"}, "size_correction_in_the_barrier_eV": -0.09, "by_the_learned_potential_alone": {"barrier_in_all_three_directions_eV": 2.43, "energies_along_the_limiting_hop_without_size_correction_eV": [0.0, 0.35, 1.13, 2.03, 2.52, 2.15, 1.27, 0.41, 0.01], "limiting_hop_bows_by_Å": 0.0}}, "ground_state": {"method": "r²SCAN", "program": "dft", "energy_above_hull_meV_per_atom": 0, "magnetic_order": "antiferromagnetic"}, "notes_on_the_results": {"notes": ["The supercell's net moment is 0.0 μB with the vacancy at rest, and 0.0 at the saddle. Each was started from one pattern of spins, and other states of the spins or orbitals, which weren't searched, could shift the barrier.", "On the potential's vacancy and saddle, r²SCAN found forces of 0.14 eV/Å (rms). Relaxing them in r²SCAN moved atoms by up to 0.03 Å. That took 1 step for the vacancy and 1 step for the saddle.", "The easiest path, which crosses the crystal along a, takes 1.42 eV, by a calculation that rests partly on structures which only the potential relaxed.", "To the potential this lattice is squeezed, with a mean pressure of 2.9 GPa, which can shift its own values. PET-OMat takes no spins as input, and learned mostly from parallel ones.", "In the supercell the potential has 1.54 eV for the saddle that limits its own easiest path, and on the same structures, with no atom moved, a second potential, MACE-MPA-0, has 1.55 eV.", "The search follows a limited number of forms and hops, and can miss a lower path. Of 6 candidate hops, 4 were followed to a saddle.", "The remaining notes are on the crystal's structure and ground state.", "Without a U, the gap in r²SCAN of a compound with moments on an open d shell can be several times too narrow."]}, "run_times": {"this_property": ["The learned potential PET-OMat, relaxations and nudged elastic bands for a vacancy's hops (95 atoms, at least 4 paths, minima and saddles relaxed again with 287 atoms): 3.2 min on 16 vCPUs (AMD EPYC).", "The learned potential PET-OMat, finite-difference Hessian to precondition DFT's steps, 3 runs (95 atoms): 76 to 81 s each on 4 vCPUs (AMD EPYC), summing to 4.0 min.", "r²SCAN single point, 6 runs (95 atoms, 1 k-point, spin-polarised, charged cell): 24 to 42 s each on 16 vCPUs (AMD EPYC), summing to 3.0 min.", "Together these used 1.9 vCPU-hours."]}}